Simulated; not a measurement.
{"material": "amorphous SiO₂/largely crystalline HfO₂ with an oxide layer of 75% Ag and 25% Ti", "family": "dipole layers between amorphous silica and largely crystalline hafnia", "design": {"dopant": "Ag", "codopant": "Ti", "share": 25}, "added_cations_1e14_per_cm2": {"Ag": 5.44, "Ti": 1.81}, "method": "Learned potentials made this structure. NEP89 quenched the two films, and PET-MAD relaxed them, and then, with every mass set to 25 u, melted the middle of the stack at 5000 K, held it at 3200 K for 4.5 ps, cooled it to 1400 K in 9 ps and then to 100 K, and relaxed it. r²SCAN at 500 eV (PAW, Γ point, dipole correction) then relaxed it for up to 12 steps, towards 0.12 eV/Å. Atoms tagged 0 stayed where the potentials put them, and those tagged 2 moved as one body. The undoped stacks' and crystalline oxides' values were calculated beforehand in the DFT code, with the same PAW files. A threshold shift is the vacuum step of a blank, which is the same stack with a layer of HfO₂, less this stack's.", "check_against_measurements": "This method missed its check: for six elements, differences between mean shifts were 0.32 V off, where 0.25 was allowed and predicting no change gives 0.44. That supports a large change's direction, and not its size. The other quantities are unchecked. No measured shift was compared for Ag. Measured with Ti alone, in other stacks: about +0.25 V for 1 nm of its oxide (Maeng et al., Applied Physics Letters 96, 082905, 2010).", "limits": "There is no silicon channel, gate metal or fixed charge, and the layer was put at the interface by hand. The potentials have no explicit long-range electrostatics. PET-MAD's energies favour large dipoles more than r²SCAN's do, so it probably exaggerates differences between layers. The slab's free faces can set its gap. The melt's height is fixed by an assumed volume for each oxide, which the added thickness mostly repeats.", "note": "This is one small glass. Its step scatters from glass to glass by 0.6 to 1.2 V, depending on the layer, so only the mean of many is a prediction. A state's shares are as the DFT code divides it among the atoms, and another division would give other shares.", "zero_of_the_shifts": "The blank only adds HfO₂ to HfO₂, which should shift nothing, yet its vacuum step lies 0.26 ± 0.05 V from that of the stack with no layer, for an unknown cause. So the zero of these shifts is unsure by about that much, and those from the blank were mostly more negative than the measured ones.", "threshold_shift_of_all_cells_V": {"mean": -0.882, "standard_error": 0.079, "cells": 122, "mean_from_the_stack_with_no_layer": -0.603}, "r2SCAN": {"vacuum_step_hafnia_less_silica_eV": -0.038, "slab_gap_eV": 1.638, "highest_filled_state_shares": {"O": 0.38, "Si": 0.01, "Hf": 0.01, "Ti": 0.02, "Ag": 0.57}, "lowest_empty_state_shares": {"O": 0.39, "Si": 0.04, "Hf": 0.02, "Ti": 0.08, "Ag": 0.47}, "threshold_shift_V": -1.017, "largest_force_left_eV_per_angstrom": 0.077, "dopants": {"Ag": {"effective_coordination_number": 2.83, "oxygen_bond_angstrom": 2.279, "share_of_its_oxygens_on_Si": 0.38, "share_of_its_oxygens_on_Hf": 0.54}, "Ti": {"effective_coordination_number": 3.72, "oxygen_bond_angstrom": 1.811, "share_of_its_oxygens_on_Si": 0.62, "share_of_its_oxygens_on_Hf": 0.25}}, "Si_O_Si_bridges": 45, "oxygens_on_one_Si": 6, "O_O_bonds": 0}, "structure_from_the_learned_potentials": {"cell_angstrom": [10.5, 10.5, 29.0], "elements": "O Si O O O Si Si Si Si O O Si O O Si O O Si O O O Si O O O O O Si Si Si O O O O O Si O Si O Si O O O Si Si O O O Si Si O O Si O Si O O O O O O Si O O Si O O O O O O Si Hf O O Hf O Hf O Hf O O Hf O Hf O O O O O Hf Hf Hf O O Hf O O O Hf O Hf O Hf O O O O Hf Hf Hf Hf O Hf O O O Hf O O O O O Hf O Hf O O O O Hf O O O O Hf O O O O O Hf O O O O Ti O Ag O Ti Ag O Ag Ag Ag O Ag O", "tags": "000101101000011110101101111000110100010111000001100111101000011001010111222211211122221111112221221122221111221112222112212122111112211121222211111111111111111", "positions_angstrom": [[9.705, 2.914, 5.45], [5.353, 4.503, 6.861], [2.316, 9.972, 5.974], [6.094, 3.471, 10.726], [0.91, 6.389, 7.79], [8.372, 6.264, 12.568], [4.932, 10.135, 11.74], [0.956, 6.766, 6.191], [2.638, 5.832, 14.117], [6.154, 0.969, 8.056], [7.594, 1.298, 5.888], [10.492, 2.656, 8.6], [0.578, 3.699, 7.505], [7.6, 8.568, 10.46], [4.742, 2.568, 11.048], [1.908, 7.497, 10.225], [2.278, 10.123, 10.197], [9.18, 1.547, 6.226], [5.317, 10.022, 10.175], [6.654, 5.392, 6.481], [1.126, 3.803, 11.952], [2.252, 8.8, 11.135], [1.204, 1.643, 8.978], [0.97, 9.158, 12.195], [8.613, 6.25, 10.915], [4.814, 1.258, 12.063], [9.748, 5.803, 13.29], [7.882, 5.614, 7.487], [3.874, 9.891, 6.511], [2.011, 6.292, 8.976], [8.191, 7.846, 12.938], [6.25, 6.202, 10.063], [5.508, 2.968, 6.344], [4.169, 5.462, 14.484], [10.183, 0.298, 5.877], [0.75, 9.684, 6.44], [4.953, 0.424, 5.808], [7.638, 7.064, 9.838], [9.308, 1.839, 7.825], [2.409, 4.612, 11.445], [10.161, 10.233, 10.145], [3.67, 3.621, 11.586], [0.666, 5.363, 5.368], [6.073, 1.426, 6.49], [3.725, 6.947, 6.673], [9.153, 5.271, 6.642], [5.13, 4.514, 8.482], [2.132, 4.958, 9.86], [10.435, 2.765, 11.734], [10.303, 4.247, 6.183], [4.221, 5.457, 6.216], [9.944, 2.995, 10.163], [1.019, 0.098, 9.322], [8.831, 10.185, 12.325], [6.291, 4.63, 9.596], [3.804, 10.355, 8.075], [0.475, 1.239, 12.022], [2.442, 7.147, 5.737], [4.506, 8.368, 6.436], [0.769, 9.697, 8.073], [0.193, 8.203, 5.974], [7.674, 9.056, 12.026], [6.238, 9.602, 12.533], [7.91, 7.113, 8.137], [4.909, 0.551, 9.025], [2.14, 7.218, 14.728], [7.689, 4.542, 8.708], [4.291, 1.906, 9.646], [3.37, 6.848, 8.27], [3.638, 9.123, 12.009], [9.604, 2.983, 13.161], [10.33, 10.283, 11.734], [0.904, 6.56, 23.194], [0.896, 2.557, 21.625], [0.904, 5.083, 21.81], [4.402, 1.306, 23.206], [9.59, 1.187, 19.686], [2.658, 10.249, 18.084], [2.654, 5.409, 23.626], [0.881, 2.226, 19.507], [2.677, 0.011, 16.076], [6.175, 1.175, 19.864], [6.151, 3.969, 22.1], [6.154, 0.157, 23.632], [0.9, 1.302, 23.205], [7.9, 10.336, 21.811], [0.898, 8.881, 17.944], [2.644, 3.686, 20.001], [6.301, 6.457, 19.323], [1.638, 4.577, 14.597], [5.958, 4.861, 18.085], [4.399, 2.277, 19.504], [7.902, 6.558, 23.196], [4.398, 7.806, 21.618], [0.902, 10.338, 21.804], [9.845, 4.745, 18.01], [2.651, 2.599, 23.58], [7.897, 2.559, 21.62], [9.403, 6.438, 19.112], [9.61, 10.241, 18.125], [6.154, 7.849, 23.573], [7.901, 1.307, 23.204], [4.403, 10.334, 21.817], [2.652, 3.967, 22.104], [9.779, 3.723, 19.874], [0.823, 0.889, 17.919], [4.504, 0.904, 17.972], [1.009, 6.07, 17.903], [6.152, 9.22, 22.101], [9.651, 9.223, 22.09], [6.142, 10.281, 18.413], [2.655, 4.958, 18.418], [4.457, 8.919, 17.95], [4.402, 6.553, 23.201], [2.646, 7.852, 23.571], [9.644, 2.603, 23.582], [7.898, 7.808, 21.611], [0.886, 7.556, 19.409], [6.484, 5.233, 16.216], [9.653, 5.414, 23.624], [4.401, 5.082, 21.81], [1.057, 3.538, 17.903], [9.652, 7.854, 23.561], [4.36, 7.572, 19.444], [4.398, 2.555, 21.621], [2.65, 9.22, 22.096], [4.297, 3.63, 17.964], [7.909, 3.935, 18.11], [4.246, 6.145, 17.929], [7.798, 8.909, 17.998], [7.894, 7.675, 19.541], [9.653, 0.159, 23.622], [6.152, 5.407, 23.624], [9.664, 8.931, 19.916], [2.657, 8.921, 19.867], [7.886, 2.38, 19.467], [2.647, 0.157, 23.625], [6.098, 8.952, 19.997], [7.901, 5.086, 21.808], [0.904, 7.808, 21.607], [6.149, 2.6, 23.575], [9.65, 3.971, 22.105], [6.082, 3.693, 19.92], [7.801, 0.962, 17.922], [2.578, 5.859, 12.442], [2.643, 1.16, 19.651], [5.944, 5.98, 14.68], [6.002, 7.706, 14.954], [1.807, 2.121, 16.005], [9.666, 4.501, 15.931], [10.317, 4.427, 14.31], [1.934, 10.044, 14.185], [2.62, 6.415, 19.833], [3.931, 8.373, 15.689], [0.4, 8.261, 15.586], [7.753, 8.831, 15.473], [7.094, 5.521, 13.197], [9.73, 1.142, 14.676], [9.505, 10.008, 16.04]]}, "structure_after_r2SCAN": {"cell_angstrom": [10.5, 10.5, 29.0], "elements": "O Si O O O Si Si Si Si O O Si O O Si O O Si O O O Si O O O O O Si Si Si O O O O O Si O Si O Si O O O Si Si O O O Si Si O O Si O Si O O O O O O Si O O Si O O O O O O Si Hf O O Hf O Hf O Hf O O Hf O Hf O O O O O Hf Hf Hf O O Hf O O O Hf O Hf O Hf O O O O Hf Hf Hf Hf O Hf O O O Hf O O O O O Hf O Hf O O O O Hf O O O O Hf O O O O O Hf O O O O Ti O Ag O Ti Ag O Ag Ag Ag O Ag O", "tags": "000101101000011110101101111000110100010111000001100111101000011001010111222211211122221111112221221122221111221112222112212122111112211121222211111111111111111", "positions_angstrom": [[9.705, 2.914, 5.45], [5.353, 4.503, 6.861], [2.316, 9.972, 5.974], [6.103, 3.434, 10.706], [0.91, 6.389, 7.79], [8.513, 6.282, 12.432], [4.917, 10.109, 11.734], [0.956, 6.766, 6.191], [2.713, 5.829, 13.99], [6.154, 0.969, 8.056], [7.594, 1.298, 5.888], [10.492, 2.656, 8.6], [0.578, 3.699, 7.505], [7.554, 8.58, 10.42], [4.745, 2.544, 11.038], [1.877, 7.492, 10.196], [2.264, 10.114, 10.193], [9.18, 1.547, 6.226], [5.309, 10.019, 10.167], [6.654, 5.392, 6.481], [1.146, 3.758, 11.914], [2.229, 8.783, 11.122], [1.204, 1.643, 8.978], [0.922, 9.146, 12.148], [8.732, 6.306, 10.78], [4.796, 1.233, 12.047], [9.917, 5.865, 13.111], [7.882, 5.614, 7.487], [3.874, 9.891, 6.511], [2.011, 6.292, 8.976], [8.284, 7.85, 12.822], [6.288, 6.183, 10.089], [5.508, 2.968, 6.344], [4.249, 5.416, 14.25], [10.183, 0.298, 5.877], [0.75, 9.684, 6.44], [4.953, 0.424, 5.808], [7.65, 7.08, 9.811], [9.308, 1.839, 7.825], [2.413, 4.583, 11.384], [10.136, 10.24, 10.112], [3.677, 3.609, 11.541], [0.666, 5.363, 5.368], [6.073, 1.426, 6.49], [3.725, 6.947, 6.673], [9.153, 5.271, 6.642], [5.13, 4.514, 8.482], [2.127, 4.928, 9.805], [10.422, 2.761, 11.681], [10.303, 4.247, 6.183], [4.221, 5.457, 6.216], [9.928, 3.023, 10.125], [1.01, 0.098, 9.323], [8.782, 10.227, 12.262], [6.298, 4.618, 9.603], [3.804, 10.355, 8.075], [0.456, 1.239, 11.964], [2.442, 7.147, 5.737], [4.506, 8.368, 6.436], [0.769, 9.697, 8.073], [0.193, 8.203, 5.974], [7.664, 9.06, 11.984], [6.228, 9.576, 12.512], [7.91, 7.113, 8.137], [4.909, 0.551, 9.025], [2.236, 7.224, 14.578], [7.689, 4.542, 8.708], [4.279, 1.9, 9.632], [3.37, 6.848, 8.27], [3.633, 9.076, 11.966], [9.55, 3.028, 13.045], [10.29, 10.288, 11.703], [0.929, 6.486, 22.857], [0.92, 2.484, 21.289], [0.928, 5.009, 21.473], [4.426, 1.232, 22.869], [9.621, 1.136, 19.365], [2.699, 10.2, 17.807], [2.678, 5.336, 23.289], [0.918, 2.176, 19.179], [2.784, 0.04, 15.802], [6.208, 1.117, 19.543], [6.176, 3.896, 21.763], [6.178, 0.084, 23.295], [0.925, 1.229, 22.868], [7.924, 10.263, 21.474], [0.945, 8.83, 17.625], [2.667, 3.625, 19.654], [6.338, 6.395, 18.979], [1.72, 4.584, 14.506], [5.982, 4.796, 17.772], [4.427, 2.228, 19.172], [7.927, 6.485, 22.859], [4.423, 7.733, 21.281], [0.926, 10.264, 21.467], [9.858, 4.706, 17.745], [2.675, 2.526, 23.243], [7.922, 2.486, 21.283], [9.426, 6.383, 18.82], [9.65, 10.196, 17.832], [6.179, 7.775, 23.237], [7.926, 1.234, 22.867], [4.428, 10.26, 21.48], [2.676, 3.894, 21.767], [9.807, 3.661, 19.558], [0.866, 0.835, 17.61], [4.543, 0.853, 17.662], [1.023, 6.029, 17.588], [6.176, 9.147, 21.765], [9.676, 9.15, 21.753], [6.175, 10.232, 18.094], [2.677, 4.914, 18.078], [4.495, 8.865, 17.634], [4.427, 6.48, 22.864], [2.67, 7.778, 23.234], [9.669, 2.53, 23.245], [7.922, 7.735, 21.274], [0.919, 7.503, 19.084], [6.594, 5.21, 15.936], [9.678, 5.34, 23.287], [4.426, 5.009, 21.474], [1.063, 3.493, 17.574], [9.677, 7.781, 23.224], [4.398, 7.504, 19.104], [4.423, 2.482, 21.284], [2.675, 9.146, 21.759], [4.323, 3.571, 17.622], [7.936, 3.864, 17.799], [4.282, 6.084, 17.596], [7.833, 8.855, 17.677], [7.914, 7.621, 19.218], [9.678, 0.086, 23.285], [6.177, 5.334, 23.287], [9.692, 8.874, 19.581], [2.687, 8.854, 19.536], [7.912, 2.311, 19.142], [2.672, 0.084, 23.288], [6.131, 8.886, 19.662], [7.926, 5.013, 21.472], [0.929, 7.735, 21.27], [6.174, 2.526, 23.238], [9.675, 3.898, 21.768], [6.099, 3.634, 19.582], [7.834, 0.912, 17.598], [2.577, 5.862, 12.321], [2.677, 1.1, 19.34], [6.027, 5.933, 14.42], [6.077, 7.654, 14.668], [1.869, 2.125, 15.686], [9.651, 4.553, 15.675], [10.405, 4.446, 14.129], [1.8, 10.024, 14.091], [2.654, 6.354, 19.493], [4.083, 8.517, 15.29], [0.359, 8.088, 15.388], [7.788, 8.812, 15.241], [7.245, 5.484, 12.987], [9.676, 1.252, 14.586], [9.56, 9.99, 15.759]]}, "run_times": ["melt and quench of 2 cells with the learned potential PET-MAD, 64 runs (159 atoms): 2,038 to 5,096 s each on 4 vCPUs (AMD EPYC, Intel Xeon).", "r²SCAN relaxation, 122 runs (159 atoms): 91 to 1,051 s each on 16 vCPUs (AMD EPYC, Intel Xeon).", "HSE06 single point, 4 runs (159 atoms): 439 to 852 s each on 16 vCPUs (AMD EPYC, Intel Xeon)."]}